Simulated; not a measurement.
{"reaction": "[Y(H₃SiO₄)(H₂O)₇]²⁺ + H₃SiO₄⁻ ⇌ [Y(H₃SiO₄)₂(H₂O)₆]⁺ + H₂O", "what": "Binding of H₃SiO₄⁻, to give Y(III) with 2 × silicate, at a net charge of +1", "ligand": {"name": "silicate", "as_a_neutral_molecule": "H₄SiO₄", "SMILES_without_its_movable_protons,_and_with_its_donors_numbered": "[O-:1][Si]([O-:2])([O-:3])[O-:4]"}, "about": "An equilibrium in water at 25 °C and infinite dilution, of the sort that decides what wet etches, cleans and polishes dissolve and keep in solution. A complex here has one central atom, and is given in its lowest form found, with whatever number of bound waters that has. Ions and ligands are crossed to fill series, so many of these species would really precipitate, polymerise or react further, or form too slowly to be seen, and none of that is considered.", "series": ["Binding of H₃SiO₄⁻, to give M(III) with 2 × silicate, at a net charge of +1", "Binding of L, with a charge of −1, to give Y(III) with 2 × L, at a net charge of +1", "Binding of H₃SiO₄⁻, to give Y(III) with n × silicate, at a net charge of +3 − n"], "method": {"solvent": "There are two models of the water, both inside a continuum. The fuller one gives each solute 12 explicit outer waters, beyond any that are bound to its centre. The other has no outer waters. The continuum has no hydrogen bonds, and hydrates small or highly charged ions too weakly, so without outer waters a reaction that neutralises charge is often too favourable by many powers of ten.", "structures": "The learned potential OrbMol-v2, with a cheap continuum and corrections from DFT, searched the number of bound waters, the donors, the protons' places, the shape and the conformation. The lowest forms were then relaxed in B3LYP-D4 by PySCF, in C-PCM water with SMD's radii, with def2-SVP on H to F, def2-TZVP on heavier atoms (less the main groups' f functions), and diffuse functions on N, chalcogens and halogens. They were ranked by their free energy in ωB97M-V, the main method, less 8 kJ/mol for each bound water, which is our estimate of its gain from outer waters. The lowest was given outer waters, as were any close second and any likely form with one or two more bound waters, which may last only among outer ones. The lowest of those was then taken, by that method and the potential's vibrations, or by DFT's own where those were in doubt. It's used in every method. The model with no outer waters uses the form from which that cluster was begun, which needn't be its own lowest. Except under its clusters, a species is described below as it is with no outer waters.", "outer_waters": "The learned potential searched about 250 arrangements of the outer waters on that form, and B3LYP-D4 relaxed the whole of the likeliest cluster in which the solute keeps its protons and ligands. Its vibrations are from one-sided differences of DFT's forces, less the potential's estimate of their anharmonic error. A solute X has the chemical potential of X(H₂O)₁₂, less that of (H₂O)₁₂ at a twelfth of the liquid's concentration. One minimum so stands for the liquid's many arrangements. Bound waters may come off as it relaxes, which leaves more than 12 outer ones, and those further ones are subtracted at water's own chemical potential. The solute's conformation isn't searched again among the waters, so it may keep an inner hydrogen bond that they would really open. A free ligand, or an ion with only water's ligands, usually has the mean of two or three independent searches. Any CCSD(T) value with outer waters is ωB97M-V's, plus what CCSD(T) changes in the reaction without them, in which each proton is for this counted as H₃O⁺ less H₂O. There is none if a species has another form among the waters.", "free_energies": "All methods share the terms for nuclear motion: a rigid rotor with B3LYP-D4's unscaled harmonic vibrations, from differences of its forces, with Grimme's free-rotor entropy for modes under about 100 cm⁻¹. Small imaginary wavenumbers, which waters' nearly free turns often give, count as real. The terms include the spin's multiplicity and the symmetry number, which for a complex and its clusters is that of its donors on the nearest ideal polyhedron, halved if it's chiral and its ligand isn't. A linear complex has the whole molecule's, if that is larger. Other forms, conformers and orbital degeneracy aren't counted. Solutes are at 1 mol/L, and water is the pure liquid.", "energies": "Final energies are single points by PySCF, in the def2-TZVPD basis with density fitting, in SMD's continuum of water at 25 °C, with SMD18's radii for Br and I and at least 2 Å for each metal. Elements past Kr have def2's scalar-relativistic core potentials, and there is no other relativity, no spin–orbit coupling and no counterpoise correction. The second continuum is C-PCM, with 1.2 times the van der Waals radii (1.32 Å for H, and at least 2.4 Å for metals) and no surface tensions. The values in a vacuum are on the same structures. There most ions with two or more negative charges don't bind their last electrons, which only the basis holds in.", "water": "With outer waters, a water molecule's chemical potential is the step from (H₂O)₁₂ to (H₂O)₁₃, by the means of about 16 searches of each. Without them, it's that of one molecule in the continuum, at 55.34 mol/L.", "properties": "Charges, spins and Wiberg's bond orders are of ωB97M-V's orbitals in SMD, in intrinsic atomic orbitals that are built on the free atoms' Hartree–Fock orbitals. The frontier levels are that calculation's too, where the lowest empty one is often a diffuse state, and the dipole is about the centre of mass.", "tests": "Of 464 species that were searched again with twice the starts, 13 came out over 14 kJ/mol lower with outer waters, which is 2.5 powers of ten in a constant, and 13 as much higher. The largest fall was 25 kJ/mol. Of 925 searches of outer waters on ions that had several, 1 ended over 25 kJ/mol above their middle one, or the lower of two. Such a stray is left out, but wouldn't be noticed in a complex with a ligand, which nearly always has only one. In 189 reactions with no outer waters, ωB97M-V/def2-QZVPPD was 2.9 kJ/mol from the main method on average (4.2% of their free energies' mean size). In 189 reactions with no outer waters, ωB97M-V by Psi4 was 0.9 kJ/mol from the main method on average (1.3% of their free energies' mean size).", "runs": "The runs below include those on rival forms, whose warnings needn't apply to the forms that are used."}, "results": [{"model": "with 12 outer waters", "equation": "[Y(H₃SiO₄)(H₂O)₇]²⁺ + H₃SiO₄⁻ ⇌ [Y(H₃SiO₄)₂(H₂O)₆]⁺ + H₂O", "known_error": "Against 553 binding constants that were measured, or follow from measured constants, ωB97M-V's values with 12 outer waters were 2.5 powers of ten off on average (50% of their mean size), with a mean error of +1.8. The other methods' average misses were: PBE0-D3(BJ) 3.3, r²SCAN-D4 2.9, CCSD(T) 2.5 (on 131). Between like-charged cases that differ only in the ion or the ligand, the 2741 changes were off by 67% of their measured mean size, and 92% of the 1754 of a power of ten or more had the right sign. Within one oxidation state, the 2708 changes were off by 67% of their measured mean size, and 92% of the 1736 of a power of ten or more had the right sign. The check of ωB97M-V, whose marks were 2 powers of ten, 50% and 85%, was missed. For the 270 with a ligand that we class, like this one, as binding by one donor, the mean error was +0.3, with a standard deviation of 1.9. For the 137 with this case's charges, the mean error was +1.3, with a standard deviation of 2.0. For the 5 with this ion, the mean error was +0.7, with a standard deviation of 1.1. For the 5 with this ligand, the mean error was −0.6, with a standard deviation of 1.7.", "scatter": "Independent searches of one solute's outer waters scatter by about 6 kJ/mol, which here is a standard deviation of about 1.5 in the value.", "log₁₀ K of binding": {"ωB97M-V": 6.6, "PBE0-D3(BJ)": 4.9, "r²SCAN-D4": 5.1}, "agreement": "The 3 methods agree in sign, and span 1.7, or 26% of ωB97M-V's value. They share the structures and the model of the water, whose errors aren't in that spread."}, {"model": "with no outer waters", "equation": "[Y(H₃SiO₄)(H₂O)₇]²⁺ + H₃SiO₄⁻ ⇌ [Y(H₃SiO₄)₂(H₂O)₆]⁺ + H₂O", "known_error": "Against 553 binding constants that were measured, or follow from measured constants, ωB97M-V's values with no outer waters were 9.3 powers of ten off on average (185% of their mean size), with a mean error of +9.3. The other methods' average misses were: PBE0-D3(BJ) 10.0, r²SCAN-D4 10.1, LC-ωPBE-D3(BJ) 10.4, CCSD(T) 9.1 (on 188). Between like-charged cases that differ only in the ion or the ligand, the 2741 changes were off by 121% of their measured mean size, and 93% of the 1754 of a power of ten or more had the right sign. Within one oxidation state, the 2708 changes were off by 120% of their measured mean size, and 93% of the 1736 of a power of ten or more had the right sign. The check of ωB97M-V, whose marks were 2 powers of ten, 50% and 85%, was missed. For the 270 with a ligand that we class, like this one, as binding by one donor, the mean error was +6.9, with a standard deviation of 5.1. For the 137 with this case's charges, the mean error was +7.7, with a standard deviation of 4.2. For the 5 with this ion, the mean error was +8.9, with a standard deviation of 4.3. For the 5 with this ligand, the mean error was +8.7, with a standard deviation of 4.0.", "log₁₀ K of binding": {"ωB97M-V": 9.7, "PBE0-D3(BJ)": 10.2, "r²SCAN-D4": 10.4, "LC-ωPBE-D3(BJ)": 10.1}, "agreement": "The 4 methods agree in sign, and span 0.7, or 7% of ωB97M-V's value. They share the structures and the model of the water, whose errors aren't in that spread.", "in_another_continuum": {"ωB97M-V in C-PCM": 15.4}}], "free_energy's_parts_kJ_per_mol": {"ωB97M-V energy in a vacuum": -797.6, "ωB97M-V SMD solvation": 709.9, "B3LYP-D4 nuclear motion, with spin and symmetry": 32.0, "total with no outer waters": -55.6, "ωB97M-V change to the model with outer waters": 17.7, "total with 12 outer waters": -37.9}, "species": [{"species": "[Y(H₃SiO₄)(H₂O)₇]²⁺", "spin": "singlet", "coordination_number": 8, "shape": "dodecahedral", "bonds_to_the_centre": [{"donor": "O of H₃SiO₄", "B3LYP-D4_lengths_Å": [2.194], "ωB97M-V_bond_orders": [0.58]}, {"donor": "H₂O", "B3LYP-D4_lengths_Å": [2.404, 2.408, 2.418, 2.447, 2.449, 2.454, 2.472], "ωB97M-V_bond_orders": [0.31, 0.31, 0.3, 0.29, 0.29, 0.29, 0.28]}], "ωB97M-V_charges_e": {"Y": 1.44, "H₃SiO₄": -0.53, "H₂O, on average": 0.16}, "the_ligands'_movable_protons_are_on": {"O": 3}, "most_positive_proton": {"on": "O", "ωB97M-V_charge_e": 0.434, "B3LYP-D4_bond_length_Å": 0.97}, "ωB97M-V_levels_eV": {"highest filled": -10.938, "lowest empty": 0.301}, "ωB97M-V_dipole_D": 12.92, "ωB97M-V_SMD_solvation_energy_kJ_per_mol": -891.0, "B3LYP-D4_zero_point_energy_kJ_per_mol": 569.1, "symmetry_number": 1, "searched": {"relaxations by the learned potential": 220, "constitutions ranked by DFT": 23, "forms that DFT began to relax": 9}, "other_forms": [{"form": "[Y(H₃SiO₄)(H₂O)₆]²⁺", "spin": "singlet", "shape": "capped trigonal prismatic", "donors": {"O of H₃SiO₄": 1, "H₂O": 6}, "the_ligands'_movable_protons_are_on": {"O": 3}, "free_energy_above_it_with_no_outer_waters_kJ_per_mol": {"ωB97M-V": 7.5, "PBE0-D3(BJ)": 2.5, "r²SCAN-D4": 8.4, "LC-ωPBE-D3(BJ)": 1.4}}, {"form": "[Y(H₃SiO₄)(H₂O)₈]²⁺", "spin": "singlet", "shape": "tricapped trigonal prismatic", "donors": {"O of H₃SiO₄": 1, "H₂O": 8}, "the_ligands'_movable_protons_are_on": {"O": 3}, "free_energy_above_it_with_no_outer_waters_kJ_per_mol": {"ωB97M-V": 28.2, "PBE0-D3(BJ)": 31.5, "r²SCAN-D4": 25.2, "LC-ωPBE-D3(BJ)": 33.9}}], "its_clusters_with_outer_waters": [{"hydrogen_bonds_given_to_the_outer_waters": 13, "hydrogen_bonds_taken_from_them": 7, "ωB97M-V_charge_on_them_e": 0.52, "B3LYP-D4_bonds_to_the_centre_Å": {"O of H₃SiO₄": [2.252], "H₂O": [2.423, 2.427, 2.432, 2.467, 2.477, 2.491, 2.492]}, "ωB97M-V_chemical_potential_less_that_with_no_outer_waters_kJ_per_mol": -2.8}]}, {"species": "H₃SiO₄⁻", "spin": "singlet", "the_ligands'_movable_protons_are_on": {"O": 3}, "most_positive_proton": {"on": "O", "ωB97M-V_charge_e": 0.409, "B3LYP-D4_bond_length_Å": 0.968}, "ωB97M-V_most_negative_donor's_charge_e": -1.24, "ωB97M-V_levels_eV": {"highest filled": -9.673, "lowest empty": 0.75}, "ωB97M-V_dipole_D": 2.56, "ωB97M-V_SMD_solvation_energy_kJ_per_mol": -328.1, "B3LYP-D4_zero_point_energy_kJ_per_mol": 118.1, "symmetry_number": 3, "searched": {"relaxations by the learned potential": 176, "constitutions ranked by DFT": 1, "forms that DFT began to relax": 5}, "its_clusters_with_outer_waters": [{"hydrogen_bonds_given_to_the_outer_waters": 3, "hydrogen_bonds_taken_from_them": 6, "ωB97M-V_charge_on_them_e": -0.26, "ωB97M-V_chemical_potential_less_that_with_no_outer_waters_kJ_per_mol": -28.3}, {"hydrogen_bonds_given_to_the_outer_waters": 3, "hydrogen_bonds_taken_from_them": 6, "ωB97M-V_charge_on_them_e": -0.26, "ωB97M-V_chemical_potential_less_that_with_no_outer_waters_kJ_per_mol": -24.0}, {"hydrogen_bonds_given_to_the_outer_waters": 3, "hydrogen_bonds_taken_from_them": 6, "ωB97M-V_charge_on_them_e": -0.25, "ωB97M-V_chemical_potential_less_that_with_no_outer_waters_kJ_per_mol": -29.5}]}, {"species": "[Y(H₃SiO₄)₂(H₂O)₆]⁺", "spin": "singlet", "coordination_number": 8, "shape": "dodecahedral", "bonds_to_the_centre": [{"donor": "O of H₃SiO₄", "B3LYP-D4_lengths_Å": [2.21, 2.213], "ωB97M-V_bond_orders": [0.55, 0.55]}, {"donor": "H₂O", "B3LYP-D4_lengths_Å": [2.441, 2.452, 2.487, 2.491, 2.494, 2.53], "ωB97M-V_bond_orders": [0.29, 0.29, 0.27, 0.27, 0.26, 0.24]}], "ωB97M-V_charges_e": {"Y": 1.38, "H₃SiO₄, on average": -0.62, "H₂O, on average": 0.14}, "the_ligands'_movable_protons_are_on": {"O": 6}, "most_positive_proton": {"on": "O", "ωB97M-V_charge_e": 0.431, "B3LYP-D4_bond_length_Å": 0.97}, "ωB97M-V_levels_eV": {"highest filled": -10.476, "lowest empty": 0.352}, "ωB97M-V_dipole_D": 22.53, "ωB97M-V_SMD_solvation_energy_kJ_per_mol": -478.4, "B3LYP-D4_zero_point_energy_kJ_per_mol": 634.0, "symmetry_number": 1.0, "searched": {"relaxations by the learned potential": 308, "constitutions ranked by DFT": 32, "forms that DFT began to relax": 9}, "other_forms": [{"form": "[Y(H₃SiO₄)₂(H₂O)₅]⁺", "spin": "singlet", "shape": "pentagonal bipyramidal", "donors": {"O of H₃SiO₄": 2, "H₂O": 5}, "the_ligands'_movable_protons_are_on": {"O": 6}, "free_energy_above_it_with_no_outer_waters_kJ_per_mol": {"ωB97M-V": 2.4, "PBE0-D3(BJ)": -4.0, "r²SCAN-D4": 3.8, "LC-ωPBE-D3(BJ)": -4.5}}], "B3LYP-D4_harmonic_wavenumbers_cm⁻¹": "26 31 50 59 76 78 83 88 94 106 109 123 124 130 140 145 147 152 156 162 168 178 192 196 202 214 214 220 226 239 242 254 256 267 268 285 293 297 301 319 329 334 350 377 384 392 395 401 416 432 445 457 468 480 487 496 508 578 705 721 746 770 780 788 813 834 835 866 874 894 907 1009 1022 1028 1048 1548 1562 1566 1581 1596 1599 3404 3498 3508 3611 3745 3751 3760 3762 3810 3812 3815 3818 3820 3822 3825 3833 3840 3841", "B3LYP-D4_atoms_Å": "Y 0.000 0.000 0.000; O -2.028 -3.442 0.062; Si -1.793 -2.619 1.486; O -0.592 -1.590 1.421; O -1.637 -3.868 2.546; O -3.150 -1.715 1.826; O 2.389 -3.458 -2.568; Si 1.534 -2.951 -1.245; O 0.917 -1.494 -1.346; O 2.569 -2.913 0.068; O 0.454 -4.180 -1.078; O 0.351 1.702 1.715; O 2.126 -0.486 1.196; O 1.891 1.381 -0.857; O -2.206 0.740 0.890; O -1.834 -1.026 -1.408; O -0.826 1.805 -1.438; H 2.405 -1.398 0.938; H 1.138 2.267 1.671; H 2.688 1.047 -0.413; H -1.477 -1.216 -2.291; H -2.733 -0.019 1.227; H -2.175 -2.811 -0.672; H -0.221 2.245 -2.056; H 3.162 -2.931 -2.818; H -4.021 -2.138 1.818; H 3.008 -3.725 0.359; H -1.396 -3.662 3.461; H -0.402 -3.980 -0.640; H -2.798 1.237 0.306; H -2.647 -0.516 -1.554; H 2.033 -0.504 2.160; H -1.641 1.646 -1.940; H 2.076 1.298 -1.806; H -0.399 2.300 1.853", "its_clusters_with_outer_waters": [{"hydrogen_bonds_given_to_the_outer_waters": 13, "hydrogen_bonds_taken_from_them": 7, "ωB97M-V_charge_on_them_e": 0.43, "B3LYP-D4_bonds_to_the_centre_Å": {"O of H₃SiO₄": [2.227, 2.242], "H₂O": [2.405, 2.463, 2.49, 2.511, 2.544, 2.593]}, "ωB97M-V_chemical_potential_less_that_with_no_outer_waters_kJ_per_mol": -21.4}], "the_first_cluster's_B3LYP-D4_atoms_Å": "Y 0.000 0.000 0.000; O -2.118 -3.247 0.182; Si -1.916 -2.476 1.645; O -0.743 -1.395 1.569; O -1.628 -3.655 2.747; O -3.308 -1.673 2.009; O 2.455 -3.832 -1.886; Si 1.516 -3.214 -0.670; O 1.006 -1.738 -0.998; O 2.382 -3.220 0.748; O 0.325 -4.327 -0.491; O 0.361 1.857 1.486; O 2.010 -0.426 1.407; O 2.057 1.029 -1.086; O -2.385 0.750 0.687; O -1.670 -1.127 -1.498; O -0.720 1.709 -1.620; H 2.245 -1.360 1.232; H 1.061 2.468 1.164; H 2.889 0.520 -0.914; H -1.331 -1.498 -2.353; H -2.819 0.043 1.209; H -2.122 -2.594 -0.558; H -0.623 2.661 -1.322; H 3.056 -3.196 -2.345; H -4.178 -2.087 1.783; H 3.371 -3.106 0.712; H -0.664 -3.823 2.911; H -0.579 -4.001 -0.272; H -2.949 0.877 -0.109; H -2.438 -0.573 -1.739; H 1.724 -0.432 2.346; H -0.264 1.647 -2.474; H 1.906 0.906 -2.042; H -0.422 2.432 1.639; O 1.470 -0.611 -3.364; H 1.289 -1.067 -2.491; H 0.722 -0.911 -3.913; O -5.666 -2.862 1.379; H -5.862 -2.803 0.431; H -6.439 -2.468 1.813; O 1.092 -3.783 3.179; H 1.562 -3.645 2.326; H 1.085 -2.893 3.587; O 0.656 -4.382 -3.954; H 1.144 -4.445 -4.789; H 1.349 -4.257 -3.264; O -0.862 -2.102 -3.919; H -1.597 -2.212 -4.540; H -0.356 -2.954 -3.947; O 2.077 3.489 0.069; H 2.242 2.677 -0.470; H 2.944 3.866 0.280; O 3.841 -1.850 -3.166; H 4.408 -1.975 -3.942; H 3.024 -1.377 -3.476; O 4.411 -0.422 -0.920; H 5.164 0.178 -1.034; H 4.320 -0.897 -1.785; O 4.989 -2.664 0.580; H 4.871 -1.804 0.108; H 5.359 -2.433 1.445; O 0.692 -1.015 3.754; H 0.030 -1.111 3.010; H 0.266 -0.474 4.435; O -0.517 4.207 -0.690; H -1.053 4.072 0.120; H 0.415 4.155 -0.387; O -3.383 1.057 -1.838; H -4.085 1.585 -2.246; H -2.535 1.527 -1.993; O -1.982 3.298 1.549; H -2.357 2.409 1.341; H -2.431 3.611 2.348"}], "run_times": ["a search by a learned potential (OrbMol-v2, with a cheap continuum), with single points and forces by B3LYP-D4 in C-PCM water in PySCF, 2 runs (33 to 38 atoms): 678 to 1,489 s each on 16 vCPUs (AMD EPYC, Intel Xeon).", "relaxation of the likeliest forms by B3LYP-D4 in C-PCM water, in PySCF, 2 runs (33 to 38 atoms): 1,257 to 3,077 s each on 16 vCPUs (AMD EPYC, Intel Xeon).", "a search by a learned potential (OrbMol-v2, with a cheap continuum), with single points by B3LYP-D4 in C-PCM water in PySCF, 2 runs (3 to 8 atoms): 18 to 67 s each on 8 vCPUs (AMD EPYC).", "relaxation of the likeliest forms by B3LYP-D4 in C-PCM water, in PySCF, 2 runs (3 to 8 atoms): 17 to 177 s each on 4 vCPUs (AMD EPYC).", "vibrations by B3LYP-D4 in C-PCM water, in PySCF, 2 runs (3 to 8 atoms): 5 to 91 s each on 4 vCPUs (AMD EPYC).", "def2-TZVPD single points in PySCF, in four functionals in SMD water, and in ωB97M-V also in C-PCM and a vacuum, 4 runs (3 to 8 atoms): 11 to 192 s each on 4 vCPUs (AMD EPYC).", "def2-TZVPD single points in PySCF, in four functionals in SMD water, and in ωB97M-V also in C-PCM and a vacuum, 9 runs (27 to 35 atoms): 640 to 2,245 s each on 8 vCPUs (AMD EPYC, Intel Xeon).", "vibrations by B3LYP-D4 in C-PCM water, in PySCF, 3 runs (27 to 30 atoms): 1,254 to 1,701 s each on 16 vCPUs (AMD EPYC).", "relaxation of the likeliest forms by B3LYP-D4 in C-PCM water, in PySCF (27 atoms): 330 s on 8 vCPUs (AMD EPYC).", "vibrations by B3LYP-D4 in C-PCM water, in PySCF, 3 runs (32 to 35 atoms): 1,149 to 3,264 s each on 32 vCPUs (AMD EPYC, Intel Xeon).", "a search for forms with more bound waters by a learned potential (OrbMol-v2, with a cheap continuum), with single points by B3LYP-D4 in C-PCM water in PySCF (33 atoms): 136 s on 8 vCPUs (AMD EPYC).", "a search of outer waters by a learned potential (OrbMol-v2, with a cheap continuum), 7 runs (44 to 74 atoms): 609 to 2,143 s each on 32 vCPUs (AMD EPYC).", "relaxation with outer waters by B3LYP-D4 in C-PCM water, in PySCF, 4 runs (66 to 74 atoms): 1,148 to 2,633 s each on 32 vCPUs (AMD EPYC, Intel Xeon).", "def2-TZVPD single points in PySCF, in three functionals in SMD water, 2 runs (66 to 69 atoms): 1,480 to 1,560 s each on 32 vCPUs (Intel Xeon).", "vibrations with outer waters by B3LYP-D4 in C-PCM water, in PySCF, 14 runs (44 to 74 atoms): 1,371 to 7,313 s each on 32 vCPUs (AMD EPYC, Intel Xeon).", "relaxation with outer waters by B3LYP-D4 in C-PCM water, in PySCF, 3 runs (44 atoms): 348 to 768 s each on 16 vCPUs (AMD EPYC, Intel Xeon).", "def2-TZVPD single points in PySCF, in three functionals in SMD water, 3 runs (44 atoms): 546 to 598 s each on 16 vCPUs (AMD EPYC, Intel Xeon).", "a search for forms with more bound waters by a learned potential (OrbMol-v2, with a cheap continuum), with single points by B3LYP-D4 in C-PCM water in PySCF (38 atoms): 125 s on 16 vCPUs (Intel Xeon).", "def2-TZVPD single points in PySCF, in three functionals in SMD water, 2 runs (71 to 74 atoms): 1,241 to 1,351 s each on 60 vCPUs (AMD EPYC, Intel Xeon)."]}